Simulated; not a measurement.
{"formula": "CuInS2", "space_group": "I-42d", "property": "piezoelectric response", "method": {"name": "r²SCAN, from the Berry phases and stresses of strained cells, the Born charges and the vibrations at Γ, at 0 K", "program": "dft", "known_error": "In our tests of r²SCAN on three crystals like wurtzite, d₃₃ was 2 to 20% from the measured one, and a soft crystal's coefficients, or those whose electrons' and atoms' parts largely cancel, can be much further off."}, "notes": ["The coefficients are the independent ones of one domain, in Voigt's notation, with x along a and y in the plane of a and b. e is for a held strain, and d for a free crystal.", "The remaining notes are on the crystal's structure and ground state.", "r²SCAN puts Cu's and Ag's filled d levels too high, so such a compound's gap is typically 0.6 to 1.1 eV too narrow, and can close."], "structure": {"cell": {"a": 5.521, "c": 11.132}, "sites": [["Cu", "4a", 0, 0, 0], ["In", "4b", 0, 0, 0.5], ["S", "8d", 0.2217, 0.25, 0.125]], "relaxed_in": "r²SCAN", "starting_structure": "a measured one from the Crystallography Open Database"}, "values": {"largest_longitudinal_e_C_per_m2": 0.29, "largest_longitudinal_d_pC_per_N": 3.7, "largest_shear_d_pC_per_N": 8.4, "size_of_hydrostatic_d_pC_per_N": 0.0, "largest_longitudinal_g_mV_m_per_N": 33.9, "largest_thickness_coupling_k2_percent": 0.6, "largest_shear_thickness_coupling_k2_percent": 1.6, "largest_clamped_film_e31f_C_per_m2": 0.31, "largest_harvesting_figure_GPa": 0.9, "e_C_per_m2": {"e14": 0.22, "e36": 0.31}, "d_pC_per_N": {"d14": 5.4, "d36": 8.4}, "elastic_constants_GPa": {"C11": 94.3, "C12": 62.6, "C13": 63.7, "C33": 96.2, "C44": 39.7, "C66": 37.6}}, "ground_state": {"method": "r²SCAN", "program": "dft", "energy_above_hull_meV_per_atom": 0, "magnetic_order": "none"}, "notes_on_the_results": {"notes": ["The longitudinal e is largest in size along (x, y, z) = (0.58, 0.58, 0.58), at +0.29 C/m². Of that, −0.71 comes from the electrons with the atoms held, and +1.00 from the atoms' shifts.", "A plate's most nearly longitudinal thickness vibration has a coupling k² of up to 0.6%, with the plate's normal along (x, y, z) = (0.58, 0.58, 0.57). Along it, the static permittivity with the cell held is 12.1, and the stiffness against stretching is 126 GPa. A shear thickness vibration's k² is up to 1.6%, with the normal along (x, y, z) = (0.72, 0.00, 0.70).", "In a film that its substrate holds in the plane, the transverse coefficient e₃₁,f, which is the charge on its faces for a stretch in the plane, is up to 0.31 C/m² in size, with the film's normal along c. The harvesting figure e₃₁,f²/ε is up to 0.9 GPa, with the normal along c, where the film's relative permittivity is 12.5.", "In size, the largest longitudinal d is 3.7 pC/N, along (x, y, z) = (0.58, 0.58, 0.58). The largest voltage coefficient g of a plate with electrodes on its faces, which is d over the free crystal's permittivity, both along its normal, is 33.9 mV m/N, along (x, y, z) = (0.58, 0.58, 0.57). The largest shear coefficient of any cut is 8.4 pC/N in size, with the field along c, and the shear in the plane normal to the field. The crystal isn't polar, so an equal pressure on all sides gives no polarisation."]}, "run_times": {"this_property": ["r²SCAN DFPT Γ-point phonons, permittivity and Born charges with their ground state (8 atoms, 245 k-points): 17 min on 16 vCPUs (AMD EPYC).", "r²SCAN DFPT permittivity and Born charges with their ground state (8 atoms, 972 k-points, 7,200-point k-mesh for the field's response in a reduced basis): 9.3 min on 32 vCPUs (AMD EPYC).", "r²SCAN single point with Berry-phase polarisation, 3 runs (8 atoms, 8×8×8 k-mesh): 31 to 69 s each on 4 vCPUs (AMD EPYC), summing to 2.2 min.", "r²SCAN single point with Berry-phase polarisation, 2 runs (8 atoms, 8×8×8 k-mesh): 19 to 31 s each on 16 vCPUs (AMD EPYC).", "Together these used 9.8 vCPU-hours."]}}